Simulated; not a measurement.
{"property": "hyperfine couplings of a paramagnetic defect, as ESR and ENDOR would see them", "host": "β-Si₃N₄", "formula": "Si3N4", "defect": "B on a site of Si next to Si on a site of N", "symbol": "B_Si–Si_N", "charge": 1, "spin_S": "1/2", "lies_on": "site 1 of N's 2 kinds (3 Si at a mean 1.73 Å in the crystal)", "method": "Every coupling is calculated by DFT, and not measured, in the plane-wave PAW program VASP 6.6.1 (a patched build), with the tensors as in Szász, Hornos, Marsman and Gali (Phys. Rev. B 88, 075202). Each is under its method's name: the screened hybrid HSE06; DD-PBE0, an unscreened hybrid with a share of 1/ε∞ = 0.248 of exact exchange (with ε∞ from r²SCAN in our DFT code); the meta-GGA r²SCAN; or the GGA PBEsol. With less exact exchange a trapped carrier tends to spread further. The cell has 168 sites, on r²SCAN's lattice from our DFT code, with the Γ point alone, a cutoff of 400 eV and the PAW files B, N and Si_GW. The starting structure and the spin came from an earlier search over sites, shapes and spins, in r²SCAN and HSE06 in our DFT code. HSE06 relaxed it at that spin, aiming at forces under 0.05 eV/Å. Each method was then made self-consistent at that one structure and spin, from HSE06's orbitals. The contact term includes VASP's perturbative term for the core's polarisation at B and N, which VASP finds with a GGA's potential in every method. It leaves out the frozen core's polarisation at Si. The calculation is scalar-relativistic, with no spin–orbit coupling, and so has no g shift and no orbital term. It has no vibrations either. Nuclear spins, moments and abundances are from EasySpin's table, after Stone (IAEA INDC(NDS)-0658 and 0650).", "lab_check": "For nuclei other than transition-metal guests' own, the method passed its check against 73 measured couplings of 45 centres: HSE06's median error in a coupling's size was 7%, with 65 within 30%. DD-PBE0's was 7%, r²SCAN's 10% and PBEsol's 19%. HSE06's median error in 16 measured quadrupole couplings' sizes was 8%, and 58 of 71 centres had the point group of their source's model. Signs weren't checked, and many of the measured values were read from abstracts or from others' tables. Another 8 measured centres have no finished calculation.", "known_error": "In tests in HSE06 on a few centres, the largest coupling of the atom with the most spin changed by up to 7% in a cell twice as large (5 centres, in SiC, AlN, Si₃N₄ and HfO₂), by up to 3% with a higher cutoff and finer grids (9 centres), and by under 1% when relaxed further (10). In the first two of those tests, weaker couplings changed by up to 11% and 6%. All of those were at the Γ point. For five more centres in smaller cells of InGaZnO₄, In₂O₃ and ZnO, three of them at a mean-value point, the higher cutoff and finer grids changed none by over 4%. In narrower gaps the spin reaches further, and the errors are larger: for Se⁺ in Si, in PBEsol, 512 sites on a mesh changed the nearest Si's coupling by about 20%, and a weaker one by over a factor of two. Each PAW file was tested on a few small radicals or free ions, against all-electron X2C in PySCF in the same functional, with the coupling's operator by our own code. Each isotope below has VASP's error in a for the worst test with s-like spin, and for the worst with pure p or d spin, whose a comes from polarisation alone, where there was such a test. Those errors are percentages of the all-electron HSE06 value, and a positive one lies on the side away from zero. With p or d spin, much of r²SCAN's and PBEsol's difference from HSE06 in a is this error in the core's treatment, so b and the atoms' spins compare the functionals more fairly. The field gradients weren't tested in that way. Quadrupole couplings of B, Zn, Ga, Ge and In may be somewhat off. Searching 61 defects again, with three times the random moves, found a lower state at 7 of their 183 stable charges (4%).", "definitions": "Couplings are for H = S·A·I, with the state's whole spin S, and include the sign of the isotope's magnetic moment. The isotropic part a is the contact term. The axial part b is half of the dipolar principal value of largest size, so an axial tensor has a + 2b along its axis and a − b across it. At g = 2, 28.0 MHz splits a line by 1 mT. Vzz is the electric field gradient's principal value of largest size, and η is |Vxx − Vyy|/|Vzz|. In the methods other than HSE06, b and Vzz are from the principal values whose axes lie nearest to HSE06's. An atom's spin is the net spin, in electrons, of all the space that is nearer to it than to any other atom, so a vacancy's is shared among its neighbours. The parts by angular momentum are those within its PAW sphere, which misses much of a diffuse orbital and can take in some of a neighbour's. Places are in Å from the defect's middle. They and the axes are in the Cartesian frame of the primitive cell below. A small v is a vacancy.", "structure_in_HSE06": {"in_words": "One Si lies 0.56 Å from a 3-fold site of N, with 1 N at 1.94 Å, 1 B at 2.17 Å and 2 Si at 2.21 Å. One B lies 0.55 Å from a 4-fold site of Si, with 3 N at 1.51 to 1.55 Å and 1 Si at 2.17 Å. Those two atoms are 2.17 Å apart.", "atoms_as_element_x_y_z_spin": ["Si -0.95 -0.47 0.27 0.35", "B 0.95 0.47 -0.27 0.14", "N 0.44 1.88 -0.27 0.12", "N 1.38 -0.15 -1.59 0.05", "N 1.44 -0.12 1.08 0.12", "N -1.09 -0.50 2.21 0.00", "Si -1.28 -2.59 -0.25 0.03", "Si -2.75 0.71 -0.26 0.03"]}, "spin_on_all_atoms_by_element": {"HSE06": {"B": 0.14, "N": 0.4, "Si": 0.46}, "DD-PBE0": {"B": 0.14, "N": 0.4, "Si": 0.46}, "r²SCAN": {"B": 0.14, "N": 0.41, "Si": 0.45}, "PBEsol": {"B": 0.13, "N": 0.42, "Si": 0.44}}, "isotopes": {"²⁹Si": {"I": "1/2", "γ/2π_MHz/T": -8.465, "natural_abundance_percent": 4.6832, "tests_on_radicals": {"with s-like spin": {"all_electron_a_in_HSE06_MHz": -416, "VASP's_error_percent": {"HSE06": 1, "r²SCAN": -5, "PBEsol": 2}}, "with pure p spin": {"all_electron_a_in_HSE06_MHz": -145, "VASP's_error_percent": {"HSE06": 3, "r²SCAN": -15, "PBEsol": 8}}, "VASP's_error_in_b_in_HSE06_percent": -1}}, "¹¹B": {"I": "3/2", "γ/2π_MHz/T": 13.663, "Q_barn": 0.04059, "natural_abundance_percent": 80.1, "tests_on_radicals": {"with s-like spin": {"all_electron_a_in_HSE06_MHz": 375, "VASP's_error_percent": {"HSE06": 1, "r²SCAN": 2, "PBEsol": 4}}, "with pure p spin": {"all_electron_a_in_HSE06_MHz": -22.0, "VASP's_error_percent": {"HSE06": 99, "r²SCAN": -81, "PBEsol": 5}}, "VASP's_error_in_b_in_HSE06_percent": 2}}, "¹⁴N": {"I": "1", "γ/2π_MHz/T": 3.078, "Q_barn": 0.02044, "natural_abundance_percent": 99.632, "tests_on_radicals": {"with s-like spin": {"all_electron_a_in_HSE06_MHz": 127, "VASP's_error_percent": {"HSE06": 2, "r²SCAN": 13, "PBEsol": 5}}, "with pure p spin": {"all_electron_a_in_HSE06_MHz": 26.2, "VASP's_error_percent": {"HSE06": 6, "r²SCAN": 67, "PBEsol": 22}}, "VASP's_error_in_b_in_HSE06_percent": 3}}}, "about_the_shells": "No symmetry was imposed on the runs. The approximate point group has those of the crystal's operations that keep the nearby atoms within 0.07 Å (0.2 Å in a flexible network, if its bonds match), and the main spins and their couplings within 15%, in HSE06 or on a mesh if one was run. Spins and tensors are averaged over it, since the supercell and its k-point often have less symmetry than the defect. Where they split like nuclei by more than that, the group found is too low. A shell is the nuclei of one element that lie about as far from the defect's middle and whose principal values match within about 5% of the largest, by symmetry or by chance. Its values are their mean, and its place, neighbours and axis are those of one of them. Only the defect's own atoms, those with the most spin and the most strongly coupled are given, and none that lies nearly as close to the defect's image in the next cell. The values are for one frozen structure, whose spin can be gathered on fewer atoms than ESR finds. A real centre that hops or tunnels between like distortions shows their average, and one on another of the host's sites may differ.", "approximate_point_group": "C1", "shells": [{"nucleus": "²⁹Si", "count": 1, "role": "the defect's own and the one with the most spin in HSE06", "place_Å": "-0.95 -0.47 0.27", "neighbours": "1 N at 1.94 Å, 1 B at 2.17 Å and 2 Si at 2.21 Å", "spin_on_each_atom": {"HSE06": 0.347, "DD-PBE0": 0.348, "r²SCAN": 0.346, "PBEsol": 0.321}, "spin_in_its_sphere_in_HSE06": {"s": 0.032, "p": 0.179, "d": 0.005}, "isotropic_a_MHz": {"HSE06": -263, "DD-PBE0": -263, "r²SCAN": -290, "PBEsol": -240}, "axial_b_MHz": {"HSE06": -60.6, "DD-PBE0": -60.8, "r²SCAN": -59.8, "PBEsol": -55.0}, "principal_values_in_HSE06_MHz": [-384, -203, -201], "axis_of_b_in_HSE06": "0.89 0.43 -0.13"}, {"nucleus": "¹¹B", "count": 1, "role": "the defect's own", "place_Å": "0.95 0.47 -0.27", "from_the_nearest_atom_with_the_most_spin_Å": 2.17, "neighbours": "3 N at 1.51 to 1.55 Å and 1 Si at 2.17 Å", "spin_on_each_atom": {"HSE06": 0.145, "DD-PBE0": 0.145, "r²SCAN": 0.139, "PBEsol": 0.131}, "spin_in_its_sphere_in_HSE06": {"s": 0.002, "p": 0.058}, "isotropic_a_MHz": {"PBEsol": 0.83}, "core's_part_of_a_in_HSE06_MHz": -10.6, "axial_b_MHz": {"HSE06": 10.5, "DD-PBE0": 10.5, "r²SCAN": 10.5, "PBEsol": 9.28}, "principal_values_in_HSE06_MHz": [17.5, -14.2, -13.7], "axis_of_b_in_HSE06": "0.92 0.40 -0.05", "quadrupole_coupling_eQVzz/h_MHz": {"HSE06": 1.8, "DD-PBE0": 1.81, "r²SCAN": 1.74, "PBEsol": 1.52}, "η_in_HSE06": 0.26}, {"nucleus": "¹⁴N", "count": 1, "place_Å": "0.44 1.88 -0.27", "from_the_nearest_atom_with_the_most_spin_Å": 2.78, "neighbours": "1 B at 1.51 Å and 2 Si at 1.74 to 1.75 Å", "spin_on_each_atom": {"HSE06": 0.123, "DD-PBE0": 0.123, "r²SCAN": 0.124, "PBEsol": 0.123}, "spin_in_its_sphere_in_HSE06": {"s": 0.01, "p": 0.081}, "isotropic_a_MHz": {"HSE06": 27.1, "DD-PBE0": 27.1, "r²SCAN": 30.3, "PBEsol": 23.4}, "core's_part_of_a_in_HSE06_MHz": -5.95, "axial_b_MHz": {"HSE06": 6.34, "DD-PBE0": 6.34, "r²SCAN": 6.42, "PBEsol": 6.05}, "principal_values_in_HSE06_MHz": [39.8, 21.0, 20.6], "axis_of_b_in_HSE06": "0.76 0.65 -0.06", "quadrupole_coupling_eQVzz/h_MHz": {"HSE06": -1.89, "DD-PBE0": -1.89, "r²SCAN": -1.82, "PBEsol": -1.71}, "η_in_HSE06": 0.34}, {"nucleus": "¹⁴N", "count": 1, "place_Å": "1.44 -0.12 1.08", "from_the_nearest_atom_with_the_most_spin_Å": 2.54, "neighbours": "1 B at 1.55 Å and 2 Si at 1.74 to 1.75 Å", "spin_on_each_atom": {"HSE06": 0.12, "DD-PBE0": 0.12, "r²SCAN": 0.12, "PBEsol": 0.116}, "spin_in_its_sphere_in_HSE06": {"s": 0.008, "p": 0.079}, "isotropic_a_MHz": {"HSE06": 22.0, "DD-PBE0": 21.9, "r²SCAN": 25.6, "PBEsol": 17.2}, "core's_part_of_a_in_HSE06_MHz": -5.94, "axial_b_MHz": {"HSE06": 6.32, "DD-PBE0": 6.32, "r²SCAN": 6.42, "PBEsol": 5.82}, "principal_values_in_HSE06_MHz": [34.6, 15.8, 15.5], "axis_of_b_in_HSE06": "0.84 0.36 0.40", "quadrupole_coupling_eQVzz/h_MHz": {"HSE06": -1.99, "DD-PBE0": -2.0, "r²SCAN": -1.93, "PBEsol": -1.82}, "η_in_HSE06": 0.47}, {"nucleus": "²⁹Si", "count": 1, "place_Å": "-2.75 0.71 -0.26", "from_the_nearest_atom_with_the_most_spin_Å": 2.21, "neighbours": "3 N at 1.71 to 1.72 Å and 1 Si at 2.21 Å", "spin_on_each_atom": {"HSE06": 0.03, "DD-PBE0": 0.03, "r²SCAN": 0.028, "PBEsol": 0.03}, "spin_in_its_sphere_in_HSE06": {"s": 0.003, "p": 0.01, "d": 0.003}, "isotropic_a_MHz": {"HSE06": -25.5, "DD-PBE0": -25.4, "r²SCAN": -24.3, "PBEsol": -22.2}, "axial_b_MHz": {"HSE06": -4.39, "DD-PBE0": -4.4, "r²SCAN": -4.12, "PBEsol": -3.95}, "principal_values_in_HSE06_MHz": [-34.2, -21.4, -20.7], "axis_of_b_in_HSE06": "-0.64 0.74 -0.22"}, {"nucleus": "²⁹Si", "count": 1, "place_Å": "-1.28 -2.59 -0.25", "from_the_nearest_atom_with_the_most_spin_Å": 2.21, "neighbours": "3 N at 1.70 to 1.73 Å and 1 Si at 2.21 Å", "spin_on_each_atom": {"HSE06": 0.026, "DD-PBE0": 0.026, "r²SCAN": 0.024, "PBEsol": 0.026}, "spin_in_its_sphere_in_HSE06": {"s": 0.003, "p": 0.008, "d": 0.003}, "isotropic_a_MHz": {"HSE06": -26.3, "DD-PBE0": -26.3, "r²SCAN": -24.8, "PBEsol": -24.0}, "axial_b_MHz": {"HSE06": -3.61, "DD-PBE0": -3.61, "r²SCAN": -3.35, "PBEsol": -3.18}, "principal_values_in_HSE06_MHz": [-33.5, -22.8, -22.6], "axis_of_b_in_HSE06": "-0.10 0.99 0.11"}, {"nucleus": "²⁹Si", "count": 1, "place_Å": "2.95 -1.00 1.16", "from_the_nearest_atom_with_the_most_spin_Å": 4.04, "neighbours": "4 N at 1.72 to 1.75 Å", "spin_on_each_atom": {"HSE06": 0.011, "DD-PBE0": 0.011, "r²SCAN": 0.011, "PBEsol": 0.012}, "spin_in_its_sphere_in_HSE06": {"s": 0.002, "p": 0.004, "d": 0.004}, "isotropic_a_MHz": {"HSE06": -19.9, "DD-PBE0": -19.9, "r²SCAN": -21.1, "PBEsol": -22.4}, "axial_b_MHz": {"HSE06": -2.08, "DD-PBE0": -2.09, "r²SCAN": -2.12, "PBEsol": -1.93}, "principal_values_in_HSE06_MHz": [-24.0, -17.9, -17.7], "axis_of_b_in_HSE06": "-0.64 0.76 0.10"}, {"nucleus": "²⁹Si", "count": 1, "place_Å": "0.58 0.24 2.54", "from_the_nearest_atom_with_the_most_spin_Å": 2.83, "neighbours": "4 N at 1.71 to 1.86 Å", "spin_on_each_atom": {"HSE06": 0.008, "DD-PBE0": 0.008, "r²SCAN": 0.008, "PBEsol": 0.01}, "spin_in_its_sphere_in_HSE06": {"s": 0.002, "p": 0.002, "d": 0.001}, "isotropic_a_MHz": {"HSE06": -15.8, "DD-PBE0": -15.8, "r²SCAN": -16.0, "PBEsol": -19.4}, "axial_b_MHz": {"HSE06": -1.27, "DD-PBE0": -1.28, "r²SCAN": -1.29, "PBEsol": -1.32}, "principal_values_in_HSE06_MHz": [-18.3, -14.9, -14.2], "axis_of_b_in_HSE06": "0.57 0.67 0.48"}], "agreement_between_methods": {"about": "Each is against HSE06. The overlap is 1 − Σ|s − s′|/Σ(|s| + |s′|) over all atoms, and is 1 where their spins are the same. The counts and the mean are over the shells above that have a principal value of 5 MHz or more in HSE06, and the mean is of the changes' sizes, in the principal value whose axis lies nearest to that of HSE06's largest. DD-PBE0 has nearly HSE06's share of exact exchange in this host, so their agreement is little test.", "DD-PBE0": {"overlap_of_the_atoms'_spins": 1.0, "shells_with_the_same_sign_of_a": "8 of 8", "same_strongest_shell": true, "mean_change_in_the_largest_principal_value_percent": 0}, "r²SCAN": {"overlap_of_the_atoms'_spins": 0.99, "shells_with_the_same_sign_of_a": "7 of 8", "same_strongest_shell": true, "mean_change_in_the_largest_principal_value_percent": 10}, "PBEsol": {"overlap_of_the_atoms'_spins": 0.95, "shells_with_the_same_sign_of_a": "7 of 8", "same_strongest_shell": true, "mean_change_in_the_largest_principal_value_percent": 12}}, "host_crystal": {"space_group": "P6_3/m", "primitive_cell_Å": ["0.0000 0.0000 -2.9061", "3.8027 -6.5865 0.0000", "-7.6055 0.0000 0.0000"], "supercell_matrix": [[0, 2, 1], [0, 1, -1], [-4, -1, 0]], "nearest_image_Å": 13.2}, "run_times": ["a rough start in PBEsol or PBEsol+U, an HSE06 relaxation, and the couplings in HSE06 and then in the three other methods, in VASP (168 atoms): 3,181 s on 16 vCPUs (AMD EPYC)."]}